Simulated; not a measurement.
{"material": "Al0.75Sc0.25N with Ga on 16.7% of the cation sites, as a (0001) film at +2% biaxial strain", "series": ["Al0.75Sc0.25N with 8 X on cation sites, in a cell of 48 formula units, as a film at +2% strain: the element X changes", "Al0.75Sc0.25N with n Ga on cation sites, in a cell of 48 formula units, as a film at +2% strain: the number n changes", "Al0.75Sc0.25N with 8 Ga on cation sites, in a cell of 48 formula units, as a film: the strain changes"], "method": "Plane-wave PAW DFT in our DFT code, with static nuclei, in a neutral periodic cell of 48 formula units, Al28Sc12Ga8N48. Structures were searched with the learned potential PET-MAD, which also proposed the steps, and relaxed on r²SCAN+rVV10's forces at the k-point (¼, ¼, ¼). Values in r²SCAN, PBEsol and LDA are each relaxed again in that functional, on its own lattice, and HSE06's are single points on the r²SCAN+rVV10 structures. Energies, gaps and charges are taken on four k-points that include Γ, after a search for lower electronic states, which also tries spin in the main method, and in the others if the gap is narrow. A gap is between the last filled and the first empty level there, a defect's included. The smooth cutoff is centred at 570 eV, or 510 eV in HSE06. The film is a bulk cell with no surfaces, whose plane is held at this strain from the same composition's stress-free wurtzite phase (positive is tensile). Its height is free. The cations are in one fixed quasi-random arrangement. Coordinations are Hoppe's effective ones, with their weighted bond lengths. The dopants' and vacancies' sites aren't searched again in the reversed state, so it can differ in energy. Uniform reversal is a climbing elastic band on which the columns of atoms along c are held in step. The atoms are otherwise free. A barrier is its top over the starting state. That top wasn't tested for a second unstable direction, so a lower way may lie beside it. The polarisation is half the charge that a reversal moves along c, by Berry phases. Those phases, and the images' and the reversed state's energies, are at (¼, ¼, ¼). The steepest slope is the field along c at which the band's own path would run downhill throughout. Nothing is relaxed in a field, so it only estimates the intrinsic coercive field. Real films switch by nuclei and moving walls, at lower fields. The free path holds no atoms, and its barrier depends on the cell's size. It was searched with PET-MAD, on which its way between the saddles rests. The other methods have only the saddle that is highest in the main one.", "known_errors": ["The checks against measurements give mean differences, for r²SCAN+rVV10 unless another method is named. Our marks were set beforehand. A value's is in brackets, and changes between compositions or stresses have to be within 50% of their size, with 80% going the right way.", "The polarisation, against the remanent one of AlScN, AlBN, AlYN, AlGdN, GaScN and ZnMgO films: 7% off on 15 values (mark 10%); the changes are 37% off; 6 of 6 go the right way. This met our marks.", "The steepest slope of a uniform reversal's energy against its polarisation, in stress-free cells, against alloy films' coercive fields: 4.0 times as large on 9 values (mark 50%). This missed our marks. In clamped AlScN it's 6 times. Films switch by nuclei and moving walls.", "That slope's relative changes, against those of coercive fields: the changes are 39% off; 12 of 14 go the right way. This met our marks.", "Barriers have no measured values. Other dopants weren't checked, nor the effects of vacancies.", "VASP's r²SCAN+rVV10 differs by 1% on 6 barriers (of 228 meV per formula unit on average).", "In undoped crystals, on 24 barriers (of 409 meV per formula unit on average), the differences from the RPA are 3% for r²SCAN+rVV10, 4% for r²SCAN, 8% for PBEsol, 4% for LDA and 2% for HSE06.", "The free path is searched twice, the second time harder, and the lower sound one is kept. ", "Our DFT code warns that the Berry phases' mesh is coarse, but 2×2×4 k-points changed 7 polarisations by 0.2% at most.", "Another quasi-random arrangement of the dopants changed 12 uniform barriers by 4% on average, and 19 meV per formula unit at most."], "starting_state": {"r²SCAN+rVV10": {"a_A": 3.292, "c_A": 4.948, "c_over_a": 1.503, "mean_u": 0.3979, "least_and_most_buckling_of_a_column_A": [0.28, 0.59], "volume_per_cation_site_A3": 23.22, "by_element": {"Al": {"coordination": 4.0, "bond_A": 1.916, "bader_charge_e": 2.49}, "Ga": {"coordination": 4.0, "bond_A": 1.971, "bader_charge_e": 1.64}, "Sc": {"coordination": 4.0, "bond_A": 2.095, "bader_charge_e": 1.9}, "N": {"coordination": 3.8, "bond_A": 1.955, "bader_charge_e": -2.2}}, "mean_stress_in_the_plane_GPa": 6.4}, "gap_eV": {"r²SCAN+rVV10": 3.53, "HSE06": 4.4}}, "uniform_reversal": {"by the layered hexagonal structure": {"motion": "Each buckled layer flattens, and buckles the other way.", "barrier_meV_per_formula_unit": {"r²SCAN+rVV10": 206.4, "r²SCAN": 215.9, "PBEsol": 172.3, "LDA": 169.7, "HSE06": 208.5}, "polarisation_uC_per_cm2": {"r²SCAN+rVV10": 107.3, "r²SCAN": 107.9, "PBEsol": 105.9, "LDA": 106.6}, "steepest_slope_as_a_field_there_and_back_MV_per_cm": {"r²SCAN+rVV10": [21.2, 20.8], "r²SCAN": [22.0, 21.5], "PBEsol": [18.1, 17.8], "LDA": [18.4, 18.0]}, "reversed_state's_energy_meV_per_formula_unit": {"r²SCAN+rVV10": 4.5, "r²SCAN": 4.5, "PBEsol": 3.9, "LDA": 4.1}, "r²SCAN+rVV10": {"anions'_mean_travel_against_the_cations_A": 1.012, "effective_charge_of_an_anion_over_that_travel_e": -3.07, "images": {"charge_switched_uC_per_cm2": [0.0, 7.4, 17.8, 32.3, 51.5, 76.1, 107.5, 137.8, 162.3, 181.7, 196.4, 206.9, 214.5], "energy_meV_per_formula_unit": [0.0, 9.9, 38.9, 83.1, 134.8, 182.8, 206.1, 184.6, 138.2, 87.0, 43.0, 14.2, 4.5], "largest_force_left_eV_per_A": 0.03}}, "top": {"r²SCAN+rVV10": {"a_A": 3.292, "c_A": 4.458, "c_over_a": 1.354, "mean_u": 0.5004, "least_and_most_buckling_of_a_column_A": [-0.01, 0.0], "volume_per_cation_site_A3": 20.92, "by_element": {"Al": {"coordination": 3.8, "bond_A": 1.896, "bader_charge_e": 2.52}, "Ga": {"coordination": 3.7, "bond_A": 1.922, "bader_charge_e": 1.71}, "Sc": {"coordination": 4.6, "bond_A": 2.069, "bader_charge_e": 1.87}, "N": {"coordination": 3.9, "bond_A": 1.936, "bader_charge_e": -2.22}}, "mean_stress_in_the_plane_GPa": -15.0}, "gap_eV": {"r²SCAN+rVV10": 2.2, "HSE06": 3.02}}}}, "lowest_free_path_found": {"search": "PET-MAD relaxed 10 paths, towards 1 reversed state. The one that was kept, by its r²SCAN+rVV10 top, began as the route by the layered hexagonal structure, taken by single columns. It has 18 high summits in PET-MAD, of which r²SCAN+rVV10 refined 1.", "barrier_meV_per_formula_unit": {"r²SCAN+rVV10": 64.2, "r²SCAN": 62.4, "PBEsol": 60.5, "LDA": 62.5, "HSE06": 61.7}, "r²SCAN+rVV10": {"barrier_eV_per_cell": 3.08, "barrier_over_the_lowest_uniform_one": 0.31, "columns_at_the_top": {"under a fifth of the way": 16, "on their way": 1, "over four fifths of the way": 7}}, "top": {"r²SCAN+rVV10": {"a_A": 3.292, "c_A": 4.958, "c_over_a": 1.506, "mean_u": 0.4613, "least_and_most_buckling_of_a_column_A": [-0.6, 0.59], "volume_per_cation_site_A3": 23.27, "by_element": {"Al": {"coordination": 3.9, "bond_A": 1.907, "bader_charge_e": 2.49}, "Ga": {"coordination": 3.9, "bond_A": 1.96, "bader_charge_e": 1.65}, "Sc": {"coordination": 4.1, "bond_A": 2.098, "bader_charge_e": 1.9}, "N": {"coordination": 3.8, "bond_A": 1.947, "bader_charge_e": -2.2}}, "mean_stress_in_the_plane_GPa": 4.2}, "gap_eV": {"r²SCAN+rVV10": 3.03, "HSE06": 3.9}}}, "changes": {"from": "Al0.75Sc0.25N with Ga on 16.7% of the cation sites, as a (0001) film at 0% biaxial strain", "the barrier to uniform reversal by the layered hexagonal structure, in meV per formula unit": {"r²SCAN+rVV10": -125.1, "r²SCAN": -123.1, "PBEsol": -120.8, "LDA": -125.5, "HSE06": -123.3, "methods_agree_on_the_sign": "yes"}, "the barrier on the lowest free path found, in meV per formula unit": {"r²SCAN+rVV10": -16.8, "r²SCAN": -14.6, "PBEsol": -17.4, "LDA": -18.8, "HSE06": -14.1, "methods_agree_on_the_sign": "yes"}, "the polarisation that reverses by the layered hexagonal structure, in μC/cm²": {"r²SCAN+rVV10": -11.9, "r²SCAN": -11.4, "PBEsol": -12.5, "LDA": -13.2, "methods_agree_on_the_sign": "yes"}}, "r²SCAN+rVV10_structure_at_the_top_by_the_layered_hexagonal_structure": {"cell_A": [[9.876, 0.0, 0.0], [0.0, 11.404, 0.0], [0.0, 0.0, 8.916]], "fractional_positions": {"Al": "0.9969 0.0064 0.9742; 0.1569 0.2535 0.9777; 0.9990 0.1642 0.2241; 0.1643 0.4132 0.2213; 0.9971 0.0018 0.4743; 0.9929 0.1665 0.7248; 0.9989 0.4986 0.9743; 0.1609 0.9224 0.2262; 0.9950 0.5006 0.4730; 0.1600 0.7527 0.4759; 0.9951 0.6670 0.7232; 0.1585 0.9190 0.7226; 0.3286 0.1706 0.2238; 0.4991 0.4100 0.2294; 0.5053 0.2474 0.4730; 0.3310 0.4965 0.9766; 0.5037 0.7449 0.9720; 0.5021 0.9207 0.2248; 0.5048 0.7509 0.4767; 0.5057 0.9166 0.7236; 0.8371 0.2499 0.9755; 0.6691 0.1622 0.2283; 0.8331 0.2482 0.4730; 0.6731 0.1623 0.7217; 0.8363 0.7504 0.9722; 0.8398 0.9205 0.2243; 0.6714 0.4987 0.4722; 0.8384 0.9181 0.7235", "Ga": "0.1572 0.2495 0.4717; 0.1566 0.4163 0.7256; 0.0017 0.6694 0.2241; 0.6723 0.9988 0.4739; 0.8378 0.4138 0.7217; 0.6717 0.5030 0.9769; 0.8362 0.7515 0.4744; 0.6765 0.6717 0.7224", "Sc": "0.1575 0.7510 0.9739; 0.3308 0.9990 0.9755; 0.5043 0.2511 0.9800; 0.3328 0.9974 0.4730; 0.3264 0.1705 0.7235; 0.5089 0.4169 0.7236; 0.3337 0.6661 0.2250; 0.3288 0.4933 0.4730; 0.3323 0.6710 0.7234; 0.6737 0.9953 0.9745; 0.8349 0.4125 0.2255; 0.6706 0.6698 0.2256", "N": "0.0001 0.0038 0.2258; 0.1606 0.2482 0.2172; 0.9943 0.1633 0.4747; 0.1489 0.4125 0.4639; 0.9982 0.0046 0.7230; 0.1465 0.2539 0.7330; 0.9961 0.1683 0.9748; 0.1632 0.4184 0.9836; 0.0100 0.5059 0.2241; 0.1603 0.7609 0.2276; 0.0011 0.6636 0.4826; 0.1519 0.9141 0.4740; 0.9975 0.5040 0.7234; 0.1517 0.7573 0.7225; 0.9863 0.6572 0.9649; 0.1522 0.9248 0.9749; 0.3324 0.0028 0.2259; 0.5013 0.2442 0.2294; 0.3328 0.1787 0.4711; 0.5128 0.4095 0.4747; 0.3322 0.9882 0.7226; 0.5132 0.2406 0.7230; 0.3199 0.1760 0.9770; 0.5009 0.4272 0.9781; 0.3332 0.4841 0.2249; 0.5002 0.7624 0.2279; 0.3317 0.6775 0.4758; 0.5113 0.9120 0.4760; 0.3236 0.4930 0.7256; 0.5125 0.7551 0.7211; 0.3417 0.6602 0.9748; 0.5006 0.9036 0.9729; 0.6696 0.9980 0.2237; 0.8339 0.2364 0.2296; 0.6687 0.1659 0.4725; 0.8349 0.4140 0.4720; 0.6721 0.9986 0.7254; 0.8319 0.2471 0.7192; 0.6813 0.1698 0.9775; 0.8376 0.4128 0.9755; 0.6554 0.4934 0.2341; 0.8453 0.7603 0.2188; 0.6678 0.6652 0.4726; 0.8386 0.9179 0.4744; 0.6821 0.5077 0.7157; 0.8392 0.7566 0.7280; 0.6708 0.6702 0.9758; 0.8495 0.9107 0.9739"}}, "run_times": ["one route's r²SCAN+rVV10 relaxations and elastic bands in our DFT code, with starts and steps from PET-MAD (96 atoms): 1,387 s on 8 vCPUs (Intel Xeon).", "a search for paths with PET-MAD, and its r²SCAN+rVV10 saddles in our DFT code, 2 runs (96 atoms): 2,558 to 7,778 s each on 16 vCPUs (AMD EPYC, Intel Xeon).", "r²SCAN+rVV10 single points in our DFT code, with a search for lower electronic states and Bader charges (96 atoms): 1,379 s on 8 vCPUs (Intel Xeon).", "the phases, bands and saddle relaxed again in r²SCAN, in our DFT code, with steps from PET-MAD (96 atoms): 505 s on 8 vCPUs (Intel Xeon).", "r²SCAN single points in our DFT code, with a search for lower electronic states (96 atoms): 336 s on 8 vCPUs (AMD EPYC).", "the phases, bands and saddle relaxed again in PBEsol, in our DFT code, with steps from PET-MAD (96 atoms): 470 s on 8 vCPUs (Intel Xeon).", "PBEsol single points in our DFT code, with a search for lower electronic states (96 atoms): 83 s on 8 vCPUs (Intel Xeon).", "the phases, bands and saddle relaxed again in LDA, in our DFT code, with steps from PET-MAD (96 atoms): 1,480 s on 8 vCPUs (Intel Xeon).", "LDA single points in our DFT code, with a search for lower electronic states (96 atoms): 63 s on 8 vCPUs (AMD EPYC).", "HSE06 single points in our DFT code, with a search for lower electronic states (96 atoms): 26 s on one H100.", "r²SCAN+rVV10 single points in our DFT code, with a search for lower electronic states and Berry phases (96 atoms): 1,181 s on 8 vCPUs (Intel Xeon).", "r²SCAN single points in our DFT code, with a search for lower electronic states and Berry phases (96 atoms): 622 s on 8 vCPUs (Intel Xeon).", "PBEsol single points in our DFT code, with a search for lower electronic states and Berry phases (96 atoms): 129 s on 8 vCPUs (Intel Xeon).", "LDA single points in our DFT code, with a search for lower electronic states and Berry phases (96 atoms): 109 s on 8 vCPUs (Intel Xeon)."]}